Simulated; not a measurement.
{"formula": "Ni6Cu5Si", "space_group": "Cmmm", "property": "electric field gradients and quadrupole couplings", "method": {"name": "r²SCAN", "program": "our DFT code", "known_error": "In our tests on 74 crystals, 83 quadrupole couplings of various elements lay typically 10% from the measured ones, and within 25% four times in five, though small ones can be far off."}, "notes": ["The gradients are for atoms at rest. Vzz is the tensor's principal value of largest size. A coupling is the size of eQVzz/h, for the isotope's tabulated quadrupole moment Q (Stone, IAEA, INDC(NDS)-0833, 2021). A site's number counts its element's sites in the structure's order."], "caution": "Some of these results are doubtful; see the notes after them.", "structure": {"cell": {"a": 3.94, "b": 11.831, "c": 5.573}, "sites": [["Ni", "4k", 0, 0, 0.2638], ["Ni", "8n", 0, 0.3403, 0.2561], ["Cu", "2b", 0.5, 0, 0], ["Cu", "4i", 0, 0.1692, 0], ["Cu", "4j", 0, 0.1731, 0.5], ["Si", "2c", 0.5, 0, 0.5]], "relaxed_in": "r²SCAN", "starting_structure": "a guess, made by putting other elements into a known structure and scaling its cell"}, "values": {"sites": {"Ni1": {"Vzz_1e21_V_per_m2": -2.41, "asymmetry": 0.65, "isotope": "61Ni", "quadrupole_coupling_size_MHz": 9.45, "highest_NQR_line_MHz": 5.04}, "Ni2": {"Vzz_1e21_V_per_m2": 2.38, "asymmetry": 0.11, "isotope": "61Ni", "quadrupole_coupling_size_MHz": 9.32, "highest_NQR_line_MHz": 4.67}, "Cu1": {"Vzz_1e21_V_per_m2": 1.67, "asymmetry": 0.63, "Vzz_axis": "along c", "isotope": "63Cu", "quadrupole_coupling_size_MHz": 8.87, "highest_NQR_line_MHz": 4.72}, "Cu2": {"Vzz_1e21_V_per_m2": 0.23, "asymmetry": 0.82, "Vzz_axis": "along b", "isotope": "63Cu", "quadrupole_coupling_size_MHz": 1.24, "highest_NQR_line_MHz": 0.686}, "Cu3": {"Vzz_1e21_V_per_m2": -0.57, "asymmetry": 0.43, "Vzz_axis": "along c", "isotope": "63Cu", "quadrupole_coupling_size_MHz": 3.03, "highest_NQR_line_MHz": 1.56}, "Si": {"Vzz_1e21_V_per_m2": -0.47, "asymmetry": 0.76}}}, "ground_state": {"method": "r²SCAN", "program": "our DFT code", "energy_above_hull_meV_per_atom": 57, "magnetic_order": "none"}, "notes_on_the_results": {"notes": ["At Cu2, a coarser mesh of k-points changes the gradient by 9%.", "By Löwdin's projections, Cu1's d orbitals hold 9.74 electrons, and dxy + dx²−y² − (dxz + dyz)/2 − dz² is +0.03, with z along the axis of Vzz; Cu2's d orbitals hold 9.76 electrons, and dxy + dx²−y² − (dxz + dyz)/2 − dz² is −0.01, with z along the axis of Vzz; Cu3's d orbitals hold 9.74 electrons, and dxy + dx²−y² − (dxz + dyz)/2 − dz² is −0.01, with z along the axis of Vzz. These counts move charge from anions to cations, so they compare only between sites with like neighbours, and to about 0.03 electron. A positive imbalance makes Vzz more positive, but uneven p orbitals, which aren't counted, often outweigh it.", "The gradient at Ni1 and Ni2 is less sure than the known error says. In our repeats of gradients over 0.3 × 10²¹ V/m² that passed our other checks, our DFT code's and VASP's sizes differed by over a quarter at 17 of 48 sites of Ni and 12 of 44 of Ir, against 4% of all others.", "At Ni1, Ni2 and Si, a coarser mesh of k-points may change the gradient by up to a quarter, or by 0.04 × 10²¹ V/m² where it is small.", "Where the asymmetry is near 1, Vzz's sign and axis say little."]}, "run_times": {"this_property": ["Our DFT code, r²SCAN single point with electric field gradients (12 atoms, 1,536 k-points): 60 s on 16 vCPUs (Intel Xeon).", "Our DFT code, r²SCAN single point with electric field gradients (12 atoms, 648 k-points): 75 s on 4 vCPUs (Intel Xeon).", "Our DFT code, r²SCAN single point (12 atoms, 648 k-points): 92 s on 4 vCPUs (Intel Xeon).", "Together these used 27 vCPU-minutes."]}}